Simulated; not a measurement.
{"formula": "Zr3Cu4Si6", "space_group": "I4/mmm", "property": "phonon spectrum", "method": {"name": "harmonic phonons by finite displacements in r²SCAN", "program": "The DFT code for the forces and phonopy 4.13 for the interpolation, with our own scripts for the force constants and sums", "known_error": "In our tests on crystals that r²SCAN makes metals without moments, the entropy at 298 K was typically 2% from the measured one and at worst 13% too low (13 crystals), the highest optical frequency at Γ, without any longitudinal shift, typically 4% and at worst 14% (14), and the zone's boundary wasn't tested."}, "notes": ["The force constants are from frozen waves at 10 distinct wavevectors, on a superlattice that is at least 10 Å across.", "The electrons are smeared by 0.15 eV, which weakens any anomaly that comes from the Fermi surface.", "The sums over the modes are given whether or not the crystal survives to each temperature, and leave out anharmonicity, thermal expansion and the electrons' part.", "The k-points can move a metal's low modes far: in our tests a denser mesh raised one by half in one metal, and made a large imaginary one real in another.", "An instability that the Fermi surface causes between the calculated wavevectors could be missed, as could a weak one to a uniform strain.", "The Debye temperature is that of a Debye spectrum with the same mean frequency, and can lie far from the usual one, which rests on the sound waves.", "The dispersion's lines are in the reciprocal axes of the conventional cell, and run from Γ up to the wave that doubles the primitive cell.", "Wavevectors q are in the reciprocal axes of the conventional cell."], "values": {"has_imaginary_modes": false, "highest_frequency_cm-1": 509, "optical_frequencies_at_gamma_cm-1": [87, 87, 101, 101, 130, 132, 151, 151, 154, 154, 163, 174, 175, 181, 181, 188, 188, 200, 200, 220, 227, 227, 275, 284, 284, 303, 324, 342, 342, 347, 347, 353, 353, 360, 360, 509], "frequencies_at_zone_boundary_cm-1": {"q = (0, 0, 1)": [49, 49, 51, 51, 61, 77, 128, 128, 130, 130, 161, 166, 166, 169, 174, 174, 175, 175, 195, 195, 198, 198, 214, 227, 227, 278, 282, 284, 304, 323, 342, 342, 346, 346, 355, 355, 360, 360, 509], "q = (1/2, 0, 1/2)": [107, 112, 129, 140, 142, 143, 145, 146, 152, 161, 164, 165, 167, 167, 186, 188, 189, 191, 200, 210, 212, 254, 255, 269, 271, 285, 286, 304, 305, 327, 342, 342, 343, 347, 364, 365, 366, 377, 492], "q = (1/2, 1/2, 0)": [133, 133, 138, 139, 142, 143, 155, 157, 158, 158, 165, 165, 176, 176, 177, 178, 182, 183, 186, 189, 197, 197, 217, 278, 282, 283, 286, 289, 290, 336, 365, 366, 366, 366, 369, 370, 372, 372, 502]}, "dispersion_cm-1": {"(ζ, 0, 0)": {"ζ = 0": [0, 0, 0, 87, 87, 101, 101, 129, 132, 151, 151, 154, 154, 163, 174, 175, 181, 181, 188, 188, 200, 200, 220, 227, 227, 275, 284, 284, 303, 324, 342, 342, 347, 347, 353, 353, 360, 360, 509], "ζ = 1/2": [107, 112, 129, 140, 142, 143, 145, 146, 152, 162, 163, 164, 167, 167, 186, 188, 189, 191, 200, 210, 212, 254, 255, 269, 271, 285, 285, 304, 305, 327, 342, 343, 343, 347, 364, 365, 366, 377, 492], "ζ = 1": [49, 49, 51, 51, 61, 77, 128, 128, 130, 130, 161, 166, 166, 169, 174, 174, 175, 175, 195, 195, 198, 198, 214, 227, 227, 278, 282, 284, 304, 323, 342, 342, 346, 346, 355, 355, 360, 360, 509]}, "(ζ, ζ, 0)": {"ζ = 0": [0, 0, 0, 87, 87, 101, 101, 129, 132, 151, 151, 154, 154, 163, 174, 175, 181, 181, 188, 188, 200, 200, 220, 227, 227, 275, 284, 284, 303, 324, 342, 342, 347, 347, 353, 353, 360, 360, 509], "ζ = 1/4": [103, 107, 111, 112, 121, 138, 151, 153, 153, 157, 164, 164, 165, 170, 175, 182, 182, 187, 196, 198, 198, 208, 259, 262, 268, 279, 283, 289, 311, 327, 350, 353, 353, 358, 358, 360, 360, 363, 496], "ζ = 1/2": [133, 133, 138, 139, 142, 143, 155, 157, 158, 158, 165, 165, 176, 176, 177, 178, 182, 183, 186, 189, 197, 197, 217, 278, 282, 283, 286, 289, 290, 336, 365, 366, 366, 366, 369, 370, 372, 372, 502]}, "(0, 0, ζ)": {"ζ = 0": [0, 0, 0, 87, 87, 101, 101, 129, 132, 151, 151, 154, 154, 163, 174, 175, 181, 181, 188, 188, 200, 200, 220, 227, 227, 275, 284, 284, 303, 324, 342, 342, 347, 347, 353, 353, 360, 360, 509], "ζ = 1/2": [25, 25, 34, 72, 72, 102, 114, 114, 142, 142, 153, 161, 161, 165, 175, 175, 178, 178, 192, 192, 200, 200, 217, 228, 228, 277, 283, 284, 304, 323, 342, 342, 347, 347, 354, 354, 360, 360, 509], "ζ = 1": [49, 49, 51, 51, 61, 77, 128, 128, 130, 130, 161, 166, 166, 169, 174, 174, 175, 175, 195, 195, 198, 198, 214, 227, 227, 278, 282, 284, 304, 323, 342, 342, 346, 346, 355, 355, 360, 360, 509]}}, "density_of_states": {"bin_width_cm-1": 40, "percent_of_modes": [0, 1, 6, 18, 25, 7, 8, 9, 14, 9, 0, 0, 3]}, "mean_frequency_cm-1": 234, "mean_frequency_by_element_cm-1": {"Zr": 178, "Cu": 175, "Si": 301}, "debye_temperature_of_the_mean_frequency_K": 449, "widest_gap_cm-1": 115, "branch_groups": [{"branches": 29, "range_cm-1": [0, 312], "kinetic_energy_percent": {"Cu": 38, "Si": 32, "Zr": 30}}, {"branches": 9, "range_cm-1": [323, 377], "kinetic_energy_percent": {"Si": 86, "Cu": 11}}, {"branches": 1, "range_cm-1": [492, 509], "kinetic_energy_percent": {"Si": 97}}], "zero_point_energy_meV_per_atom": 43.5, "vibrational_free_energy_meV_per_atom": {"50 K": 43, "100 K": 42, "200 K": 29, "298 K": 7, "600 K": -101, "1000 K": -303}, "vibrational_entropy_J_per_K_mol_atoms": {"50 K": 1.2, "100 K": 6.3, "200 K": 17.2, "298 K": 25.6, "600 K": 42.0, "1000 K": 54.5}, "isochoric_heat_capacity_J_per_K_mol_atoms": {"50 K": 3.6, "100 K": 11.6, "200 K": 19.5, "298 K": 22.2, "600 K": 24.2, "1000 K": 24.7}, "isochoric_specific_heat_at_298_K_J_per_g_K": 0.414, "mean_on_site_force_constant_N_per_m": {"Zr": 185, "Cu": 131, "Si": 163}, "rms_displacement_along_one_axis_at_298_K_Å": {"Zr": 0.06, "Cu": 0.075, "Si": 0.071}, "rms_displacement_along_one_axis_at_0_K_Å": {"Zr": 0.034, "Cu": 0.041, "Si": 0.048}, "rms_displacement_by_axis_at_298_K_Å": {"Zr": {"c": 0.061, "perpendicular to c": 0.059}, "Cu": {"c": 0.078, "perpendicular to c": 0.073}, "Si": {"c": 0.075, "perpendicular to c": 0.07}}}, "structure": {"cell": {"a": 3.713, "c": 28.19}, "sites": [["Zr", "2a", 0, 0, 0], ["Zr", "4e", 0, 0, 0.3256], ["Cu", "8g", 0, 0.5, 0.0899], ["Si", "4d", 0, 0.5, 0.25], ["Si", "4e", 0, 0, 0.1446], ["Si", "4e", 0, 0, 0.4591]], "relaxed_in": "r²SCAN", "starting_structure": "a measured one from the Crystallography Open Database"}, "ground_state": {"method": "r²SCAN", "program": "dft", "energy_above_hull_meV_per_atom": 0, "magnetic_order": "none"}, "notes_on_the_results": {"notes": ["The zone's boundary is listed only where a wave doubles the cell. The softest mode there has 49% of its kinetic energy on Cu, 33% on Zr and 19% on Si, and moves the atoms mostly perpendicular to c."]}, "run_times": {"this_property": ["r²SCAN single point, 79 runs: from 13 s (13 atoms, 800 k-points) to 5.0 min (52 atoms, 200 k-points) on 16 vCPUs (AMD EPYC), summing to 3.7 h.", "phonopy, phonon spectrum and thermal properties from given force constants (13 atoms): 2 s on 4 vCPUs (AMD EPYC).", "phonopy, phonon density of states from given force constants (13 atoms): 2 s on 4 vCPUs (AMD EPYC).", "phonopy, phonon dispersion from given force constants (13 atoms): 2 s on 4 vCPUs (AMD EPYC).", "Together these used 60 vCPU-hours."]}}